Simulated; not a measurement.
{"formula": "C4H8N2O", "space_group": "P2_1/c", "property": "band gap", "method": {"name": "HSE06, without phonons or spin–orbit coupling, but for the values that name the coupling", "program": "dft", "known_error": "In our tests on crystals of molecules or rare-gas atoms, HSE06's gap was 2 to 4.6 eV narrower than our G₀W₀'s and 3.8 narrower than one measured band gap, though 0.3 above one edge of absorption."}, "caution": "The crystal's structure or ground state is in some doubt; see the notes after the results.", "values": {"band_gap_eV": 6.29, "gap_type": "direct", "valence_top_at": "Γ", "conduction_bottom_at": "Γ", "least_direct_gap_eV": 6.29, "band_gap_with_spin_orbit_eV": 6.29}, "structure": {"cell": {"a": 7.075, "b": 9.288, "c": 7.775, "beta": 115.52}, "sites": [["C", "4e", 0.1989, 0.0197, 0.2523], ["C", "4e", 0.2381, 0.6121, 0.0432], ["C", "4e", 0.287, 0.1361, 0.5717], ["C", "4e", 0.2957, 0.0751, 0.7593], ["H", "4e", 0.065, 0.088, 0.1673], ["H", "4e", 0.1721, 0.2227, 0.5146], ["H", "4e", 0.1745, 0.5883, 0.6916], ["H", "4e", 0.1578, 0.1078, 0.7789], ["H", "4e", 0.339, 0.0652, 0.2463], ["H", "4e", 0.2616, 0.6515, 0.3119], ["H", "4e", 0.4397, 0.1767, 0.5889], ["H", "4e", 0.4362, 0.1107, 0.882], ["O", "4e", 0.204, 0.7352, 0.9743], ["N", "4e", 0.2247, 0.0119, 0.4461], ["N", "4e", 0.2974, 0.58, 0.2306]], "relaxed_in": "r²SCAN+rVV10", "starting_structure": "a measured one from the Crystallography Open Database"}, "ground_state": {"method": "r²SCAN+rVV10", "program": "dft", "energy_above_hull_meV_per_atom": 118, "band_gap_eV": 5.22, "magnetic_order": "none"}, "notes_on_the_results": {"notes": ["Spin–orbit coupling doesn't change the gap in r²SCAN on this structure, and so is taken not to change HSE06's.", "The remaining notes are on the crystal's structure and ground state.", "Its volume ends 8% smaller and its cell's a ends 7% shorter than in the measured structure from which it began. The calculation leaves out thermal and zero-point expansion.", "Another structure of this formula, a measured one (COD 2218069) in space group Pnma, made of separate C₄H₈ON₂ molecules whose atoms are bonded differently, lies 32 meV per atom below the crystal."]}, "run_times": {"this_property": ["HSE06 single point with band energies (60 atoms, 12 k-points, bands at 1 k-point): 2.1 min on 16 vCPUs (AMD EPYC).", "r²SCAN single point, 2 runs (60 atoms): 7 s (24 k-points) and 17 s (90 k-points) on 16 vCPUs (Intel Xeon).", "r²SCAN single point with band energies, 2 runs (60 atoms, 24 k-points): 13 s (bands at 5 k-points) and 31 s (bands at 66 k-points) on 16 vCPUs (AMD EPYC).", "r²SCAN+SOC single point with band energies (60 atoms, 24 k-points, with a search for the band edges): 12 min on 16 vCPUs (Intel Xeon).", "Together these used 4.1 vCPU-hours.", "Of these, the runs added for a study of the band edges with spin–orbit coupling used 3.6 vCPU-hours."]}}